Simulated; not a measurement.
{"material": "CaCu5", "space_group": "P6/mmm (191)", "method": "Plane-wave PAW DFT in our DFT code, on a perfect, fully ordered crystal, which may really be disordered, or stable only at another pressure or temperature. The main method, r²SCAN, relaxed it at 0 K within its space group, and searched its primitive cell for a lower electronic or magnetic state. Its Fermi surface is in r²SCAN, PBEsol, LAK (the meta-GGA of Lebeda, Aschebrock and Kümmel) and HSE06, all from that structure and any moments, with no further search. Spin–orbit coupling is left out unless it's named. The interpolated bands were cut into sheets at a row of energies, for a thermal mean at 295 K, and Chambers's formula was summed over the electrons' semiclassical orbits on them, without magnetic breakdown. Except in any section on phonons, the scattering isn't calculated. Every state is assumed to have either the same mean free path λ or the same relaxation time, whose size then cancels from the weak-field Hall coefficient. In r²SCAN, PBEsol, LAK and HSE06 the sheets are the program's coarser ones, since the run with the usual ones failed. The Hall tensors for assumed scattering in r²SCAN, PBEsol, LAK and HSE06, at 295 K, and any bands' parts of them, come instead from further runs, in which our own code summed the weak-field limit of Chambers's formula over the sheets' triangles, with no orbits. Those sheets were cut at the usual accuracy, though in r²SCAN, PBEsol, LAK and HSE06 without the program's optional refinement.", "definitions": "The Hall tensor R is that of E = (R B) × J, and is negative for electrons. Its mean is a third of its trace. The Hall density is 1/|eR|, from that mean, and counts the carriers only for a single round pocket. ρλ is the resistivity times an equal path, and its mean is that of the mean conductivity. The Hall mobility is the size of the mean R over the mean resistivity, so in an anisotropic metal it mixes directions. It's left out where the anisotropy is extreme, or puts it above the mobility for every choice of axes. The ballistic conductance is per area of the named plane. x lies along a, y in the plane of a and b, and z at right angles to both.", "tests": "Our tests, as shares of a Hall tensor's largest component (or of 0.5e-10 m³/C, if that is more), for assumed scattering: in the main method, finer meshes and sheets moved about 4,000 metals' tensors at 0 K by a median 0.3%, about one in 100 by over 10%, and the worst by 56%. Our own sum over the triangles stands in for the orbits where the usual sheets failed, where ρλ differs over tenfold between directions, or where the tensors at 0 and 295 K lie very far apart. In PBEsol, VASP with BoltzTraP2 repeated 131 cells of up to 8 atoms within a median 2.5% for equal paths and 5% for equal times, though a tenth were over about 20% off, and the worst 73%. The finer settings moved the mean transverse magnetoresistance at 100 T nm by a median 0.3% of itself and up to 20%, where it's over 0.001%. HSE06's k-mesh is twice as coarse as the others', and neither it nor the phonons' meshes were tested.", "lab_check": "Our Hall coefficients missed their lab check, which was fixed beforehand for equal paths. In 15 nonmagnetic compounds at room temperature, two of them silicides and none an aluminide, the main method's differed from the measured ones by a median 59%, with one sign wrong, and 5 of 14 elements' signs were wrong too. For equal times the compounds' differed by 57%, with no sign wrong. With the phonons' own scattering they differed by 39%, with no sign wrong, in the 14 that gave a value. Most of the measurements are of films or were read off figures, and three doubtful ones were left out. Other studies of three of our worst misses, which we looked for only afterwards, differ from those used by up to tenfold and lie nearer to ours, so these figures may overstate our errors up to twofold.", "series": ["The Ca–Cu system: Hall coefficients", "Crystals in P6/mmm with 2+3 Cu and 1 X in the primitive cell: Hall coefficients", "Crystals in P6/mmm with 1 Ca and 2+3 X in the primitive cell: Hall coefficients"], "with_the_phonons'_scattering": "Its phonons weren't calculated, so its stability is unchecked too.", "Hall_coefficient_at_295_K_for_assumed_scattering_1e-10_m3_C": {"r²SCAN": {"equal_mean_free_paths": {"field along a": -0.961, "field along c": -2.48, "mean": -1.47}, "equal_relaxation_times": {"field along a": -0.331, "field along c": -2.46, "mean": -1.04}}, "PBEsol": {"equal_mean_free_paths": {"field along a": -0.736, "field along c": -2.39, "mean": -1.29}, "equal_relaxation_times": {"field along a": -0.07, "field along c": -2.19, "mean": -0.778}}, "LAK": {"equal_mean_free_paths": {"field along a": -0.871, "field along c": -2.45, "mean": -1.4}, "equal_relaxation_times": {"field along a": -0.21, "field along c": -2.36, "mean": -0.926}}, "HSE06": {"equal_mean_free_paths": {"field along a": -1.07, "field along c": -2.5, "mean": -1.55}, "equal_relaxation_times": {"field along a": -0.598, "field along c": -2.52, "mean": -1.24}}}, "its_mean_for_equal_paths": {"sign": "All 4 methods with a value have it negative, though they share that assumption.", "range_across_methods_1e-10_m3_C": 0.26, "as_percent_of_their_mean_size": 18.0}, "from_that_mean": {"r²SCAN": {"sign": "as of electrons", "Hall_density_1e22_per_cm3": 4.25, "Hall_density_per_atom": 0.626, "Hall_mobility_for_each_nm_of_path_cm2_V_s": 1.52}, "PBEsol": {"sign": "as of electrons", "Hall_density_1e22_per_cm3": 4.84, "Hall_density_per_atom": 0.713, "Hall_mobility_for_each_nm_of_path_cm2_V_s": 1.36}, "LAK": {"sign": "as of electrons", "Hall_density_1e22_per_cm3": 4.47, "Hall_density_per_atom": 0.658, "Hall_mobility_for_each_nm_of_path_cm2_V_s": 1.46}, "HSE06": {"sign": "as of electrons", "Hall_density_1e22_per_cm3": 4.03, "Hall_density_per_atom": 0.594, "Hall_mobility_for_each_nm_of_path_cm2_V_s": 1.61}}, "by_band_in_r²SCAN_for_equal_paths": {"about": "The bands near the Fermi level, upwards in energy, but for those with next to no part. Two that a screw axis sticks together on a face of the zone count as one.", "bands": [{"percent_of_the_conductivity": 9.5, "part_of_the_mean_Hall_coefficient_1e-10_m3_C": 1.0}, {"percent_of_the_conductivity": 68.4, "part_of_the_mean_Hall_coefficient_1e-10_m3_C": -1.25}, {"percent_of_the_conductivity": 22.0, "part_of_the_mean_Hall_coefficient_1e-10_m3_C": -1.2}, {"percent_of_the_conductivity": 0.1, "part_of_the_mean_Hall_coefficient_1e-10_m3_C": -0.018}]}, "magnetoresistance": {"about": "The rise of the resistivity in a field, in % and to no finer than 0.001, for equal paths. It depends only on the field times the path. A mean is over fields and currents along x, y and z. These values have no lab check.", "transverse_mean": {"r²SCAN": {"100 T nm": 3.0, "1000 T nm": 56.0}, "PBEsol": {"100 T nm": 3.1, "1000 T nm": 56.0}, "LAK": {"100 T nm": 3.1, "1000 T nm": 56.0}, "HSE06": {"100 T nm": 3.0, "1000 T nm": 54.0}}, "longitudinal_mean": {"r²SCAN": {"100 T nm": 1.4, "1000 T nm": 23.0}, "PBEsol": {"100 T nm": 1.5, "1000 T nm": 23.0}, "LAK": {"100 T nm": 1.5, "1000 T nm": 23.0}, "HSE06": {"100 T nm": 1.4, "1000 T nm": 22.0}}, "in_r²SCAN_at_100_T_nm": {"field along x": {"current along x": 1.6, "current along y": 3.6, "current along z": 2.6}, "field along y": {"current along x": 3.5, "current along y": 1.9, "current along z": 2.7}, "field along z": {"current along x": 2.8, "current along y": 2.8, "current along z": 0.76}}}, "Fermi_surface": {"r²SCAN": {"rho_lambda_1e-16_ohm_m2": {"along a": 12.5, "along c": 6.68, "mean": 9.67}, "mean_speed_1e5_m_s": 8.42, "ballistic_conductance_1e15_S_m2": {"(0001)": 0.927, "(10-10)": 0.642, "(11-20)": 0.662, "(10-11)": 0.869}}, "PBEsol": {"rho_lambda_1e-16_ohm_m2": {"along a": 11.9, "along c": 6.78, "mean": 9.5}, "mean_speed_1e5_m_s": 8.04, "ballistic_conductance_1e15_S_m2": {"(0001)": 0.918, "(10-10)": 0.664, "(11-20)": 0.686, "(10-11)": 0.877}}, "LAK": {"rho_lambda_1e-16_ohm_m2": {"along a": 12.1, "along c": 6.74, "mean": 9.58}, "mean_speed_1e5_m_s": 8.38, "ballistic_conductance_1e15_S_m2": {"(0001)": 0.92, "(10-10)": 0.654, "(11-20)": 0.675, "(10-11)": 0.873}}, "HSE06": {"rho_lambda_1e-16_ohm_m2": {"along a": 12.4, "along c": 6.63, "mean": 9.62}, "mean_speed_1e5_m_s": 10.7, "ballistic_conductance_1e15_S_m2": {"(0001)": 0.945, "(10-10)": 0.648, "(11-20)": 0.662, "(10-11)": 0.871}}}, "at_0_K": {"Hall_coefficient_1e-10_m3_C": {"r²SCAN": {"equal_mean_free_paths": {"field along a": -0.965, "field along c": -2.51, "mean": -1.48}, "equal_relaxation_times": {"field along a": -0.438, "field along c": -2.59, "mean": -1.16}}}, "largest_change_of_a_component_with_finer_meshes_and_sheets_in_r²SCAN": {"equal_mean_free_paths": {"1e-10_m3_C": 0.005, "percent_of_the_largest_component": 0.2}, "equal_relaxation_times": {"1e-10_m3_C": 0.001, "percent_of_the_largest_component": 0.0}}}, "copper_calculated_likewise": {"Hall_coefficient_at_295_K_1e-10_m3_C": {"with_the_phonons'_scattering": {"r²SCAN": -0.399, "PBEsol": -0.389, "RPBE": -0.477}, "equal_mean_free_paths": {"r²SCAN": -0.357, "PBEsol": -0.358, "LAK": -0.35, "HSE06": -0.375}, "equal_relaxation_times": {"r²SCAN": -0.452, "PBEsol": -0.453, "LAK": -0.444, "HSE06": -0.472}}, "transverse_magnetoresistance_at_100_T_nm_percent": {"r²SCAN": 0.027, "PBEsol": 0.027, "LAK": 0.027, "HSE06": 0.028}}, "structure_in_r²SCAN": {"conventional_cell": {"lengths_A": [5.0483, 5.0483, 4.0021], "angles_deg": [90.0, 90.0, 120.0]}, "primitive_vectors_A": [[5.0483, 0.0, 0.0], [-2.5242, 4.372, 0.0], [0.0, 0.0, 4.0021]], "fractional_sites": [["Ca", 0.0, 0.0, 0.0], ["Cu", 0.3333, 0.6667, 0.0], ["Cu", 0.6667, 0.3333, 0.0], ["Cu", 0.5, 0.0, 0.5], ["Cu", 0.0, 0.5, 0.5], ["Cu", 0.5, 0.5, 0.5]]}, "run_times": ["r²SCAN relaxation of the crystal, with a search for lower electronic states, in our DFT code (6 atoms): 67 s on 32 vCPUs (AMD EPYC 9755).", "r²SCAN Fermi sheets at 295 K, with their orbits in a magnetic field, in our DFT code, in which at least one calculation stopped for want of memory: 47 s on 16 vCPUs (Intel Xeon).", "r²SCAN Fermi sheets at 295 K, with their orbits in a magnetic field, in our DFT code (6 atoms): 64 s on 16 vCPUs (AMD EPYC).", "r²SCAN Fermi sheets at 0 K, with their orbits in a magnetic field, in our DFT code, 2 runs (6 atoms): 73 to 133 s each on 16 vCPUs (AMD EPYC 9755, Intel Xeon).", "PBEsol Fermi sheets at 295 K, with their orbits in a magnetic field, in our DFT code, in which at least one calculation stopped for want of memory: 22 s on 16 vCPUs (AMD EPYC).", "PBEsol Fermi sheets at 295 K, with their orbits in a magnetic field, in our DFT code (6 atoms): 121 s on 16 vCPUs (AMD EPYC 9755).", "LAK Fermi sheets at 295 K, with their orbits in a magnetic field, in our DFT code, in which at least one calculation stopped for want of memory: 28 s on 16 vCPUs (AMD EPYC).", "LAK Fermi sheets at 295 K, with their orbits in a magnetic field, in our DFT code (6 atoms): 108 s on 16 vCPUs (Intel Xeon).", "HSE06 Fermi sheets at 295 K, with their orbits in a magnetic field, in our DFT code, in which at least one calculation stopped for want of memory: 65 s on 16 vCPUs (AMD EPYC 9755).", "HSE06 Fermi sheets at 295 K, with their orbits in a magnetic field, in our DFT code (6 atoms): 54 s on 16 vCPUs (AMD EPYC).", "r²SCAN Fermi sheets at 295 K, for the sum over their triangles, in our DFT code (6 atoms): 60 s on 16 vCPUs (Intel Xeon).", "PBEsol Fermi sheets at 295 K, for the sum over their triangles, in our DFT code (6 atoms): 103 s on 16 vCPUs (Intel Xeon).", "LAK Fermi sheets at 295 K, for the sum over their triangles, in our DFT code (6 atoms): 90 s on 16 vCPUs (Intel Xeon).", "HSE06 Fermi sheets at 295 K, for the sum over their triangles, in our DFT code (6 atoms): 65 s on 16 vCPUs (Intel Xeon)."]}